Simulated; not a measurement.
{"formula": "KSc2F7", "space_group": "Cmmm", "property": "point defect", "of": {"defect": "interstitial Sc"}, "method": {"name": "r²SCAN supercell at one k-point, searched from several starting structures in PBEsol, corrected for its size, and set against HSE06's band edges", "program": "VASP 6.6.1, with our DFT code for the band edges and the permittivity, and pydefect 0.10.1 for the correction"}, "notes": ["Charges from +3 to +1 were calculated, in a supercell of 60 atoms whose images lie 10.2 Å apart. There, at one mean-value k-point, away from Γ, VASP relaxed eight defect structures with PBEsol, and then, with r²SCAN, the best at each charge that the defect held. A relaxation stops, often at its first step in the second functional, once it is predicted to gain under 4 meV more in the first or 8 meV in the second, and that gain is counted. One that runs out of steps may have up to 50 meV left. The size correction (after Kumagai and Oba) uses a static permittivity of 7.5 to 11.6 by axis.", "The remaining notes are on the crystal's structure and ground state.", "The gap of a halide in r²SCAN is typically 25 to 35% too narrow, by our tests."], "caution": "Some of these results are doubtful; see the notes after them.", "structure": {"cell": {"a": 6.525, "b": 10.59, "c": 4.043}, "sites": [["K", "2a", 0, 0, 0], ["Sc", "4j", 0, 0.3068, 0.5], ["F", "2c", 0.5, 0, 0.5], ["F", "4i", 0, 0.2968, 0], ["F", "8q", 0.1893, 0.1444, 0.5]], "relaxed_in": "r²SCAN", "starting_structure": "a calculated one from the Materials Project"}, "values": {"host_band_gap_eV": 8.34, "stable_charges": [3, 2, 1, 0], "further_charges_may_be_stable": true, "transition_levels": [{"charges": "+3/+2", "above_valence_band_eV": 5.99, "below_conduction_band_eV": 2.35}, {"charges": "+2/+1", "above_valence_band_eV": 7.42, "below_conduction_band_eV": 0.92}, {"charges": "+1/0", "above_valence_band_eV": null, "below_conduction_band_eV": null}], "formation_energy_with_fermi_level_at_valence_band_top_eV": {"+3": -17.96, "+2": -11.98, "+1": -4.56, "0": null}, "formation_energy_with_fermi_level_in_mid_gap_eV": -5.45, "growth_for_these_energies": {"favours_the_defect": "most", "chemical_potentials_from_elements_at_0_K_eV": {"Sc": 0.0}, "in_equilibrium_with": ["elemental Sc"]}, "opposite_growth": {"chemical_potentials_from_elements_at_0_K_eV": {"Sc": -13.95}, "in_equilibrium_with": ["F₂ gas at 1000 K and 1 bar", "solid K₂ScF₅ (structure by analogy)"], "adds_to_formation_energy_eV": 13.95}, "unpaired_electrons": {"+3": 0, "+2": 1, "+1": 0}, "capture_of_a_carrier": {"charge_before": 2, "captures": "hole", "zero_phonon_line_eV": 5.99, "relaxation_energy_eV": 1.6, "mean_phonon_energy_meV": 50, "huang_rhys_factor": 32.0, "classical_barrier_to_nonradiative_capture_eV": 3.0, "emission_peak_if_radiative_eV": 4.39, "emission_width_at_300_K_eV": 0.77}}, "ground_state": {"method": "r²SCAN", "program": "our DFT code", "energy_above_hull_meV_per_atom": 0, "magnetic_order": "none"}, "notes_on_the_results": {"notes": ["Aligned by the mean electrostatic potential, HSE06's valence-band top lies 1.03 eV below r²SCAN's, and its conduction-band bottom 0.73 eV above r²SCAN's, whose gap is 6.58 eV with the supercell's settings. Unless it is said below, a deep level stays put while those edges move, so its depth changes by that edge's shift.", "The level (+1/0) isn't settled: at a charge of 0, its electron might trap itself in so polar a crystal, and no distortion that would trap it was calculated. It isn't known whether the defect can turn negative.", "At a charge of +3, it has 8 F at 2.09 to 2.34 Å, and one K atom has moved 1.2 Å away from it. At a charge of +2, with one unpaired electron and 84% of the atoms' spin on one Sc, it has 8 F at 2.23 to 2.39 Å, and one K atom has moved 1.2 Å away from it. At a charge of +1, it has 7 F at 2.09 to 2.41 Å, and one K atom has moved 1.0 Å away from it.", "At a charge of +2 the defect can capture a hole from the valence-band top, which frees 5.99 eV. The atoms then move, by 2.4 amu^½ Å in mass-weighted distance, and give 1.60 eV to phonons, so the emission peaks at 4.39 eV. Of that relaxation, 0.72 eV is the correction for the cell's size, mostly for the ions' polarisation beyond it. The motion and its forces are only those within the cell. By the forces that set off that motion, the phonons' mean energy is 50 meV, and so the Huang–Rhys factor is 32. That makes the band 0.67 eV wide at half its height in the cold, and 0.77 eV at 300 K. The two states' parabolas cross 3.0 eV up, which is the classical barrier to capture without light. Any error in HSE06's gap passes into these energies. Stiff modes rule the phonons' mean energy, so the Huang–Rhys factor is a lower bound. The hole is taken from its band's edge, though by this method it first traps itself in this crystal, by 1.97 eV, which would lower the zero-phonon line by as much. In our tests in GaN, this method's emission peaks were 0.15 to 0.9 eV too low.", "At a charge of +3 at least one starting structure didn't settle, or rearranged the whole cell, and is left out. Where Sc has a partly filled d or f shell, its levels are less sure, since r²SCAN misplaces such a shell.", "These further numbers aren't settled. With a calculated band mass of 2.5 free-electron masses, a hydrogen-like model would bind the electron at a charge of 0 by roughly 0.43 eV, though it doesn't hold for so tight an orbit.", "These numbers aren't settled, and are only for information. With the Fermi level at the valence-band top, the formation energy came out at 3.54 eV or less at a charge of 0. A bound isn't a run's energy, but that of the next charge with a weakly bound carrier added.", "F₂ is taken as no richer than at 1000 K and 1 bar, and all else is at 0 K. With the Fermi level less than 5.99 eV above the valence-band top its energy is below zero, so it would form until it had pushed the Fermi level back.", "The size correction reaches 2.5 eV, so the energy at a charge of +3 is less sure. Each charge's spin was chosen at a k-point that splits degenerate levels, and in PBEsol unless another came close there, so a higher one may be the true one. Only its likeliest places were calculated, so a lower one may have been missed. Only the nearest neighbours are listed, so longer bonds may be left out. HSE06 often makes so wide a gap too narrow, by a few tenths of an eV or, in the widest, by over 2 eV, so levels may lie further from one edge or both than is given, and one just inside the true gap may be missed. The edges' error also passes into the formation energies of charged states, and of those with a shallow or localised carrier."], "on_the_method": {"known_error": "This sort of defect wasn't checked systematically, but donors' levels deeper than 0.1 eV were 0.4 eV from measured ones on average, and anion vacancies' 0.6 eV; formation energies were 0.5 eV off for Schottky and Frenkel pairs, nearly all in halides, and a like calculation of neutral oxygen vacancies was 0.8 eV off."}}, "run_times": {"this_property": ["Our DFT code, r²SCAN single point (10 atoms, 72 k-points): 8 s on 4 vCPUs (Intel Xeon).", "Our DFT code, HSE06 single point with band energies (10 atoms, 45 k-points, bands at 3 k-points): 15 s on 16 vCPUs (Intel Xeon).", "Our DFT code, r²SCAN single point with band energies (10 atoms, 175 k-points, bands at 4 k-points): 14 s on 4 vCPUs (Intel Xeon).", "Our DFT code, r²SCAN DFPT Γ-point phonons, permittivity and Born charges with their ground state (10 atoms, 72 k-points, further k-points of its own for the field's response): 17 s on 16 vCPUs (AMD EPYC).", "pydefect, finite-size charge corrections, 13 runs: 1 to 3 s each on 4 vCPUs, summing to 27 s.", "Its runs, timed or not, include those on the perfect crystal, and any on an element, but not those behind its hull of competing phases."]}}